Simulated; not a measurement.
{"formula": "TlZn4Sb3O12", "space_group": "R3", "property": "Mössbauer parameters", "of": {"nucleus": "121Sb"}, "method": {"name": "r²SCAN", "program": "dft", "known_error": "In our tests its isomer shifts missed 16 measured ones by 0.5 mm/s on average, and its quadrupole couplings missed 83 measured ones of various elements, three of them Sb's, by 10% in the median."}, "notes": ["The parameters are for atoms at rest. Velocities are for the γ ray of 37.13 keV. The coupling is eQVzz, for the ground level's tabulated quadrupole moment Q of −543 mb (Stone, IAEA, INDC(NDS)-0833, 2021).", "The isomer shift is against InSb, from the density at the nucleus by a straight line that is fitted to the measured shifts of 16 sites. In our tests that line put InSb itself at +0.47 mm/s, and not at zero. How well it ranks similar crystals hasn't been tested.", "Spin–orbit coupling is left out, which can move the gradients at and beside Tl and Sb. In our tests it moved some heavy elements' by next to nothing, and Bi's in Bi₂Se₃ by over half.", "The remaining notes are on the crystal's structure and ground state.", "The gap of an oxide of Zn, Cd, In or tetravalent Sn in r²SCAN is often half the real one."], "structure": {"cell": {"a": 10.926, "c": 7.347}, "sites": [["Tl", "3a", 0, 0, -0.0004], ["Zn", "3a", 0, 0, 0.4755], ["Zn", "9b", 0.117, 0.3651, 0.8755], ["Sb", "9b", 0.016, 0.5719, 0.122], ["O", "9b", 0.0155, 0.608, 0.6243], ["O", "9b", 0.0547, 0.1819, 0.3249], ["O", "9b", 0.1246, 0.3882, 0.6092], ["O", "9b", 0.1784, 0.6937, 0.2904]], "relaxed_in": "r²SCAN", "starting_structure": "a guess, made by putting other elements into another crystal's structure, and relaxing or resizing it with learned potentials"}, "values": {"sites": {"Sb": {"isomer_shift_mm_per_s": 7.72, "quadrupole_coupling_mm_per_s": 2.2, "Vzz_1e21_V_per_m2": -5.02, "asymmetry": 0.76, "Vzz_axis": "towards a neighbouring O"}}}, "ground_state": {"method": "r²SCAN", "program": "dft", "energy_above_hull_meV_per_atom": 0, "magnetic_order": "none"}, "notes_on_the_results": {"notes": ["By Löwdin's projections, Sb's valence shell holds 1.01 s and 1.77 p electrons, of which the p orbital along the axis of Vzz holds 0.60 electrons, and the two across it 0.59 each on average. These counts move charge from anions to cations, so they compare only between sites with like neighbours, and to about 0.03 electron. In our tests an imbalance of under 0.2 electron followed the gradient poorly. In a few test crystals an s electron was worth about −19 mm/s of shift, and a p electron +1."]}, "run_times": {"this_property": ["r²SCAN single point with electric field gradients (20 atoms, 176 k-points): 17 s on 16 vCPUs (Intel Xeon).", "r²SCAN single point (20 atoms, 176 k-points): 28 s on 16 vCPUs (Intel Xeon).", "Together these used 12 vCPU-minutes."]}}